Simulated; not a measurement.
{"formula": "NaCN", "space_group": "Pmmn", "property": "elastic stiffness", "method": {"name": "r²SCAN, from the stresses under strains of about 1% with the atoms relaxed, at 0 K", "program": "dft", "known_error": "In our tests of r²SCAN on semiconductors and insulators without moments, the bulk modulus was typically 6% from the measured one (167 crystals), and the shear modulus 4%, mostly too high (57)."}, "notes": ["The constants are the independent ones, in Voigt's notation, with x along a and y in the plane of a and b.", "The first three moduli are a polycrystal's, as Hill's means of Reuss's and Voigt's bounds, and they give the sound speeds and the Debye temperature. The hydrostatic bulk modulus is a single crystal's, in the limit of zero pressure. The minimum conductivity is Cahill's estimate of what vibrations alone would carry in the same solid fully disordered, at high temperature, and isn't the crystal's.", "An elastically stable crystal can still have unstable vibrations.", "The remaining notes are on the crystal's structure and ground state.", "The gap in r²SCAN is typically 20 to 30% too narrow, by our tests."], "caution": "The crystal's structure or ground state is in some doubt; see the notes after the results.", "structure": {"origin_choice": 2, "cell": {"a": 3.604, "b": 5.392, "c": 4.853}, "sites": [["Na", "2a", 0.25, 0.25, 0.2147], ["C", "2b", 0.25, 0.75, 0.3768], ["N", "2b", 0.25, 0.75, 0.1361]], "relaxed_in": "r²SCAN", "starting_structure": "a calculated one from the Materials Project"}, "values": {"bulk_modulus_GPa": 25.9, "shear_modulus_GPa": 13.1, "young_modulus_GPa": 33.5, "poisson_ratio": 0.28, "elastically_stable": true, "elastic_constants_GPa": {"C11": 44.9, "C12": 8.0, "C13": 22.9, "C22": 43.0, "C23": 9.9, "C33": 75.3, "C44": 5.7, "C55": 16.3, "C66": 10.6}, "density_g_per_cm3": 1.73, "hydrostatic_bulk_modulus_GPa": 24.5, "bulk_modulus_bounds_GPa": [24.5, 27.2], "shear_modulus_bounds_GPa": [11.4, 14.7], "universal_anisotropy_index": 1.5, "bulk_over_shear_modulus": 1.98, "young_moduli_along_x_y_z_GPa": [37.3, 41.0, 62.8], "linear_compressibilities_along_x_y_z_per_TPa": [15.9, 18.9, 5.97], "longitudinal_sound_speed_km_per_s": 5.01, "transverse_sound_speed_km_per_s": 2.75, "mean_sound_speed_km_per_s": 3.07, "debye_temperature_K": 364, "minimum_lattice_thermal_conductivity_W_per_m_K": 0.93}, "measured": ["Measured on NaCN (Fm-3m): density 1.546 g/cm³.", "Measured on NaCN (cubic, Fm-3m): density 1.6 g/cm³."], "ground_state": {"method": "r²SCAN", "program": "dft", "energy_above_hull_meV_per_atom": 191, "magnetic_order": "none"}, "notes_on_the_results": {"notes": ["The remaining notes are on the crystal's structure and ground state.", "Learned potentials relaxed some other structures of this formula and put them higher, and DFT didn't calculate them, so one may still be lower."]}, "run_times": {"this_property": ["r²SCAN relaxation in a fixed cell for the elastic constants, 7 runs (6 atoms, 200 k-points): from 11 s (4 steps) to 19 s (5 steps) on 4 vCPUs (AMD EPYC), summing to 95 s."]}}